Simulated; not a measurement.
{"formula": "Li2IBr·2H2O", "space_group": "Pmm2", "property": "one free layer's structure and bands, and the energy to peel it off the crystal", "method": {"name": "r²SCAN+rVV10", "program": "dft", "known_error": "In our tests its exfoliation energies lay within the wide scatter of measurements for three crystals and 35% under the one measurement for a fourth, the gaps of 11 monolayers were on average a fifth narrower than tunnelling spectra give on a substrate (which itself narrows them), and the ionisation energies of three dichalcogenides were within 0.15 eV of the usual values on a substrate, so that with the narrow gaps their affinities came out 0.4 to 0.6 eV too large, while wide-gap BN's ionisation energy was 1.5 eV too small."}, "notes": ["Energies are for each Å² that the layer has in the crystal.", "The layers touch through hydrogen atoms and may be held by hydrogen bonds, which hold none of the crystals in our tests.", "A layer's two faces differ, and the crystal's layers all point one way, so the free layer's energy includes that of the field across it, which the crystal lacks.", "The layer is polar, so its ionisation energies and affinities are for its lower face and then its upper one, by the heights in its structure.", "The layer's values leave out spin–orbit coupling, which can narrow a gap by several tenths of an eV, and move its edges, where they have I states.", "The shortest contact between the crystal's layers is H–I.", "The layer was relaxed with about 14 Å of vacuum between its images, keeping its symmetry, and wasn't tested for distortions or unstable vibrations. Its cell is converged to about 0.3% by its stress, with any steps made between relaxations in fixed cells.", "The space group and the ground state are the bulk crystal's, as are the sizes of the errors in the later notes, though their warnings about the method hold for the layer too.", "The remaining notes are on the crystal's structure and ground state.", "The gap in r²SCAN+rVV10 is typically 20 to 30% too narrow, by our tests.", "With spin–orbit coupling a gap in r²SCAN+rVV10 is usually too narrow, so it needn't be nearer the real one than the gap without."], "caution": "Some of these results are doubtful; see the notes after them.", "values": {"exfoliation_energy_meV_per_Å2": 37.7, "exfoliation_energy_meV_per_atom": 96, "layer_band_gap_eV": 3.37, "layer_gap_is_direct": true, "layer_valence_top_at": "Γ", "layer_conduction_bottom_at": "Γ", "layer_ionisation_energy_eV": [5.72, 5.04], "layer_electron_affinity_eV": [2.34, 1.66], "layer_step_in_vacuum_level_eV": 0.68, "layer_magnetic_order": "none", "layer_thickness_between_outermost_nuclei_Å": 3.88, "layer_strain_when_freed_percent": {"least": -5.9, "greatest": 0.5}, "layer_spacing_in_the_crystal_Å": 5.43, "shortest_contact_between_layers_Å": 2.5}, "structure": {"free_layer": {"layer_group_in_its_standard_setting": "pmm2", "cell": {"a": 4.191, "b": 5.761, "gamma": 90.0}, "columns": ["element", "x", "y", "height_Å"], "atoms": [["Li", 0.0, 0.2544, 0.005], ["Li", 0.0, 0.7456, 0.005], ["O", 0.0, 0.5, -1.361], ["O", 0.0, 0.0, 1.362], ["H", 0.1842, 0.5, -1.94], ["H", 0.8158, 0.5, -1.94], ["H", 0.1842, 0.0, 1.94], ["H", 0.8158, 0.0, 1.94], ["I", 0.5, 0.0, -1.576], ["Br", 0.5, 0.5, 1.308]], "relaxed_in": "r²SCAN+rVV10"}, "bulk_crystal": {"cell": {"a": 4.172, "b": 6.121, "c": 5.425}, "sites": [["Li", "2g", 0, 0.2585, 0], ["O", "1a", 0, 0, 0.2309], ["O", "1b", 0, 0.5, 0.7418], ["H", "2e", 0.1828, 0, 0.3443], ["H", "2f", 0.1831, 0.5, 0.6299], ["I", "1c", 0.5, 0, 0.735], ["Br", "1d", 0.5, 0.5, 0.2342]], "relaxed_in": "r²SCAN+rVV10", "starting_structure": "a calculated one from the Open Quantum Materials Database"}}, "ground_state": {"method": "r²SCAN+rVV10", "program": "dft", "energy_above_hull_meV_per_atom": 9, "magnetic_order": "none"}, "notes_on_the_results": {"notes": ["In the search for a better stacking of the layers, at least one stacking formed or broke a bond as its atoms relaxed, and is counted as it was before that.", "Where the edges lie is less sure than the gap, since other valleys may come close.", "The layer's gap in HSE06 isn't given, since that is set up only for a layer with a gap of its own whose two faces' vacuum levels differ by under 0.5 eV.", "In the DFT code's r²SCAN+rVV10, with no dipole correction, the layer's gap is 3.29 eV with spin–orbit coupling and 3.43 eV without. Without the dipole correction, the field of the layer's images can move both these results, so neither can be set against the 3.37 eV that it has with that correction.", "The gap with spin–orbit coupling isn't given as a value, since its run lacks a dipole correction.", "The free layer's field may be why its gap is narrower than the crystal's. Its two edges would then lie towards opposite faces, and light might be only weakly absorbed between them. Neither was calculated."]}, "run_times": {"this_property": ["r²SCAN+rVV10 single point, 16 runs (10 atoms): from 9 s (24 k-points, cell with vacuum) to 23 s (120 k-points) on 4 vCPUs (Intel Xeon), summing to 4.3 min.", "r²SCAN+rVV10 relaxation in a fixed cell, 6 runs (10 atoms, 24 k-points, cell with vacuum): from 18 s (3 steps) to 27 s (4 steps) on 4 vCPUs (Intel Xeon), summing to 2.3 min.", "r²SCAN+rVV10 relaxation in a fixed cell, 3 runs (10 atoms, 120 k-points): from 13 s (6 steps) to 42 s (15 steps) on 16 vCPUs (Intel Xeon), summing to 71 s.", "r²SCAN+rVV10 single point with band energies, 2 runs (10 atoms, 24 k-points, bands at 43 k-points, cell with vacuum): 7 to 14 s each on 16 vCPUs (Intel Xeon).", "r²SCAN+rVV10 single point with band energies, 2 runs (10 atoms, 24 k-points, cell with vacuum): 12 s (bands at 9 k-points) and 23 s (bands at 8 k-points) on 4 vCPUs (Intel Xeon).", "r²SCAN+rVV10+SOC single point with band energies, 2 runs (10 atoms, 16 k-points, cell with vacuum): 7 s (with a search for the band edges over many further k-points) and 13 s (bands at 11 k-points) on 16 vCPUs (Intel Xeon).", "Together these used 59 vCPU-minutes."]}}